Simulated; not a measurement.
{"formula": "NdCuAl", "space_group": "P-62m", "property": "plasma frequency and Fermi velocity", "method": {"name": "r²SCAN", "program": "Our DFT code and BoltzTraP2 26.3.1", "known_error": "In our tests on 28 metals, its plasma frequencies missed the measured ones by 13% in the median and were mostly too high, most of all in the magnets Fe and FeSn, at 1.7 and 2.6 times the measured."}, "notes": ["BoltzTraP2 interpolated the bands from 629 irreducible k-points. The sums over the Fermi surface are at 300 K, without spin–orbit coupling. The plasma frequency is Drude's, unscreened. All electrons are taken to have one mean free path λ, which isn't calculated. Correlations that make electrons heavier are left out.", "The remaining notes are on the crystal's structure and ground state.", "Nd is calculated as trivalent, with its 4f electrons held in the core, so their moment and levels are left out. Its PAW file is pslibrary's, regenerated with an added f projector that was set by agreement with VASP."], "caution": "The crystal's structure or ground state is in some doubt; see the notes after the results.", "structure": {"cell": {"a": 7.222, "c": 4.074}, "sites": [["Nd", "3f", 0.4185, 0, 0], ["Cu", "1a", 0, 0, 0], ["Cu", "2d", "1/3", "2/3", 0.5], ["Al", "3g", 0.7738, 0, 0.5]], "relaxed_in": "r²SCAN", "starting_structure": "a calculated one from the Materials Project"}, "values": {"plasma_frequency_eV": 2.73, "rms_fermi_velocity_1e5_m_per_s": 2.98, "resistivity_times_mean_free_path_1e-16_ohm_m2": 22.0, "lowest_plasma_frequency_eV": 2.37, "highest_plasma_frequency_eV": 3.33, "resistivity_times_mean_free_path_along_best_axis_1e-16_ohm_m2": 14.7, "resistivity_times_mean_free_path_along_worst_axis_1e-16_ohm_m2": 29.2}, "ground_state": {"method": "r²SCAN", "program": "our DFT code", "energy_above_hull_meV_per_atom": 0, "magnetic_order_without_4f_moments": "none"}, "notes_on_the_results": {"notes": ["The plasma frequency is 2.37 eV in the ab plane and 3.33 along c, with a root mean square of 2.73. On their own k-mesh, these sums have 0.66 states per eV and atom at the Fermi level.", "The resistivity times λ is 29.2 × 10⁻¹⁶ Ω m² in the ab plane and 14.7 along c, with a harmonic mean of 22.0.", "The remaining notes are on the crystal's structure and ground state.", "Learned potentials relaxed some other structures of this formula and put them higher, and DFT didn't calculate them, so one may still be lower."]}, "run_times": {"this_property": ["Our DFT code, r²SCAN single point with band energies, 2 runs (9 atoms, 360 k-points): 29 s (bands at 108 k-points) and 31 s (bands at 56 k-points) on 4 vCPUs (AMD EPYC).", "Our DFT code, r²SCAN single point with band energies, 5 runs (9 atoms, 360 k-points): from 15 s (bands at 320 k-points) to 23 s (bands at 629 k-points) on 16 vCPUs (AMD EPYC), summing to 90 s.", "BoltzTraP2, band interpolation and Boltzmann transport, 4 runs (9 atoms, 6 bands): from 3 s (56 irreducible k-points) to 7 s (629 irreducible k-points) on 4 vCPUs (AMD EPYC), summing to 17 s.", "Together these used 29 vCPU-minutes."]}}